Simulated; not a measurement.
{"material": "amorphous Si₈₆N₁₄ at 2.344 g/cm³", "family": "covalent amorphous films", "design": {"base": "Si", "second": "N", "second_percent": 14, "third": null, "third_percent": 0, "fourth": null, "fourth_percent": 0, "packing": 96}, "nominal_atomic_percent": {"N": 14.0, "Si": 86.0}, "method": "One cell of this glass, which learned potentials quenched from the melt and DFT then relaxed. One cell's values scatter about the glass's. Springs hindered gas molecules from forming while it was hot, and where there is Si they also hinder any O from bonding to C or H. The density is an input. So fast a quench leaves far more dangling bonds than a real film has, and the composition may really crystallise or unmix. VASP then calculated the cells in r²SCAN+rVV10 at one k-point, without spin. A cell counts as relaxed if no force is over 0.15 eV/Å. A learned potential proposes how the ions follow a strain or a field, and directions in which it slides are pinned. That can leave one cell's modulus a fifth too high. The moduli are Voigt's averages, an upper bound. Neighbours are counted within 0.4 Å of the sum of their covalent radii but not across four-membered rings, and their means are over the atoms other than hydrogen. The mean bond length averages each kind of bond's median, and leaves out bonds to hydrogen. The formation energy is from the elements' crystals and molecules, whose runs had their own cutoff and k-meshes, with no correction. The electrons' responses are plain r²SCAN's. The spectrum is of independent electrons on a finer mesh, with the empty bands raised by HSE06's shift. The index is at 633 nm, from ε∞ in a finite field, with that spectrum's dispersion. A defect's absorption can pull a cell's index below √ε∞.", "check_against_measurements": {"summary": "Against measurements on deposited films, at their measured densities, this method's mean error, and its root-mean-square error in a change, were: Young's modulus 15% high and 31% (9 cases, and 4 with no value); index 31% high and 76% (10 cases, and 7 with no value); dielectric constant κ 4% low and 23% (13 cases, and 1 with no value). Over amorphous materials of all sorts, they were 1% high and 2% for 50 bond lengths, and 1% high and 13% for 53 coordination numbers. The index did no better than predicting no change. No formation energy or thermal conductivity was compared.", "properties": {"Young's modulus": {"bar": "missed, with an error in a change of 31%, against a bar of 22% and 143% for predicting no change", "least_change_taken_as_resolved": "37%"}, "dielectric constant κ": {"bar": "missed, with an error in a change of 23%, against a bar of 15% and 40% for predicting no change", "least_change_taken_as_resolved": "27%"}, "mean bond length": {"bar": "missed, with an error in a change of 2.7% among films, against a bar of 2% and 22% for predicting no change", "least_change_taken_as_resolved": "4%"}, "mean coordination number": {"bar": "missed, with an error in a change of 13% (15% among films), against a bar of 10% and 69% for predicting no change", "least_change_taken_as_resolved": "17%"}}, "failed": {"refractive index": "an error in a change of 76%, against a bar of 3.5% and 18% for predicting no change"}}, "atoms_in_the_cell": {"N": 14, "Si": 86}, "density_g_per_cm3": 2.344, "youngs_modulus_gpa": 110.026, "mean_coordination": 3.84, "mean_bond_length_angstrom": 2.243, "formation_energy_ev_per_atom": 0.036, "pressure_gpa": -1.706, "bulk_modulus_gpa": 77.332, "shear_modulus_gpa": 43.562, "hse06_gap_between_levels_at_gamma_ev": 0.269, "failures": ["It gave no response to a field. Its gap in r²SCAN is under 0.25 eV, which is too narrow for a finite field."], "structure_from_the_learned_potential": {"cubic_cell_side_angstrom": 12.276, "positions_angstrom": {"N": [[10.622, 10.335, 9.932], [7.142, 9.847, 1.113], [9.536, 10.913, 0.162], [11.287, 5.995, 7.171], [3.005, 4.312, 2.254], [2.188, 0.858, 5.93], [12.063, 0.264, 3.009], [11.906, 11.87, 5.849], [4.434, 1.408, 4.126], [0.374, 3.113, 2.572], [1.576, 4.769, 12.04], [2.384, 3.322, 4.756], [3.98, 5.785, 0.527], [11.765, 2.089, 4.981]], "Si": [[2.271, 6.864, 5.173], [3.365, 2.032, 5.375], [5.334, 9.79, 9.65], [8.891, 9.909, 1.473], [3.769, 7.553, 3.512], [2.11, 3.413, 9.406], [10.636, 11.717, 7.058], [3.125, 9.799, 3.686], [1.931, 5.571, 10.508], [4.721, 8.554, 7.759], [10.706, 3.319, 5.584], [0.911, 3.22, 11.578], [3.452, 10.15, 5.918], [7.696, 0.233, 3.161], [9.459, 9.8, 11.097], [4.026, 11.233, 2.066], [12.164, 4.489, 6.88], [10.657, 6.621, 5.577], [10.774, 9.692, 8.299], [6.661, 5.432, 2.4], [8.749, 2.563, 6.761], [9.446, 2.049, 0.216], [9.043, 8.057, 8.423], [5.832, 9.834, 6.083], [6.635, 8.53, 0.037], [2.084, 3.092, 3.049], [4.429, 8.686, 11.519], [0.232, 7.481, 4.195], [8.618, 0.282, 6.26], [9.103, 2.59, 9.108], [6.161, 0.736, 11.926], [6.083, 1.156, 4.668], [0.472, 1.161, 6.056], [8.056, 3.926, 3.495], [8.525, 7.427, 6.221], [4.799, 0.669, 7.993], [3.559, 1.234, 2.55], [10.726, 6.406, 8.814], [9.868, 4.608, 10.117], [4.542, 2.234, 0.581], [7.51, 8.905, 4.681], [0.828, 9.019, 8.619], [0.492, 6.532, 2.01], [2.439, 8.342, 7.017], [9.668, 7.945, 0.444], [2.782, 12.017, 7.171], [6.913, 3.39, 5.579], [5.233, 6.25, 7.769], [2.36, 5.462, 1.143], [1.431, 11.266, 9.136], [6.041, 7.061, 4.001], [7.76, 4.978, 11.078], [6.407, 12.012, 6.58], [4.089, 6.39, 11.187], [7.602, 2.428, 10.979], [6.686, 5.834, 5.968], [10.581, 0.026, 0.011], [5.853, 5.524, 9.874], [0.747, 9.833, 1.106], [10.881, 1.144, 8.755], [7.524, 9.007, 10.078], [11.616, 4.503, 2.082], [5.749, 3.222, 9.455], [9.156, 2.038, 2.545], [4.937, 2.853, 7.049], [11.569, 11.79, 10.21], [4.861, 12.139, 10.162], [3.885, 2.32, 10.546], [0.772, 9.62, 3.453], [10.95, 3.763, 12.095], [3.488, 4.584, 7.662], [1.854, 1.232, 0.231], [2.692, 11.897, 10.991], [11.98, 7.867, 0.221], [11.566, 1.903, 3.294], [0.273, 7.27, 10.168], [9.081, 10.662, 3.754], [0.186, 12.146, 1.329], [11.61, 11.313, 4.196], [2.926, 10.164, 0.283], [10.114, 4.888, 3.981], [4.615, 4.47, 1.485], [6.371, 11.401, 1.447], [7.753, 6.507, 0.593], [0.357, 2.507, 8.073], [2.018, 4.656, 5.837]]}}, "structure_relaxed_by_dft": {"cubic_cell_side_angstrom": 12.276, "positions_angstrom": {"N": [[10.619, 10.319, 9.946], [7.137, 9.824, 1.126], [9.514, 10.908, 0.165], [11.307, 5.997, 7.188], [3.038, 4.3, 2.225], [2.166, 0.865, 5.946], [12.064, 0.276, 3.002], [11.875, 11.884, 5.839], [4.416, 1.355, 4.167], [0.38, 3.113, 2.562], [1.632, 4.783, 12.032], [2.38, 3.328, 4.734], [3.999, 5.815, 0.524], [11.745, 2.097, 4.968]], "Si": [[2.294, 6.893, 5.168], [3.338, 2.032, 5.379], [5.354, 9.755, 9.673], [8.887, 9.895, 1.478], [3.735, 7.543, 3.435], [2.13, 3.38, 9.382], [10.643, 11.701, 7.09], [3.109, 9.8, 3.659], [1.948, 5.59, 10.497], [4.705, 8.556, 7.768], [10.705, 3.329, 5.607], [0.95, 3.227, 11.594], [3.429, 10.164, 5.893], [7.69, 0.221, 3.15], [9.438, 9.792, 11.098], [4.014, 11.25, 2.056], [12.185, 4.487, 6.895], [10.679, 6.627, 5.591], [10.777, 9.681, 8.305], [6.656, 5.425, 2.41], [8.754, 2.577, 6.757], [9.451, 2.048, 0.209], [9.04, 8.038, 8.41], [5.81, 9.862, 6.098], [6.622, 8.501, 0.061], [2.11, 3.09, 3.017], [4.411, 8.709, 11.554], [0.241, 7.477, 4.197], [8.612, 0.259, 6.389], [9.133, 2.583, 9.084], [6.206, 0.752, 11.937], [6.068, 1.11, 4.689], [0.445, 1.167, 6.05], [8.066, 3.926, 3.496], [8.507, 7.395, 6.214], [4.734, 0.686, 8.044], [3.592, 1.259, 2.526], [10.733, 6.415, 8.827], [9.887, 4.605, 10.111], [4.58, 2.247, 0.557], [7.49, 8.911, 4.703], [0.837, 9.021, 8.628], [0.52, 6.54, 2.023], [2.44, 8.351, 7.024], [9.642, 7.925, 0.441], [2.738, 12.003, 7.185], [6.9, 3.383, 5.594], [5.214, 6.245, 7.743], [2.384, 5.485, 1.157], [1.435, 11.259, 9.171], [6.009, 7.081, 3.99], [7.754, 4.978, 11.051], [6.403, 12.03, 6.647], [4.1, 6.416, 11.182], [7.638, 2.428, 10.939], [6.663, 5.823, 5.934], [10.559, 0.012, 12.268], [5.855, 5.579, 9.861], [0.687, 9.836, 1.105], [10.91, 1.145, 8.771], [7.532, 8.952, 10.089], [11.628, 4.512, 2.064], [5.793, 3.285, 9.408], [9.162, 2.044, 2.533], [4.899, 2.837, 7.073], [11.584, 11.775, 10.211], [4.89, 12.098, 10.202], [3.96, 2.352, 10.508], [0.749, 9.613, 3.444], [10.97, 3.761, 12.09], [3.462, 4.579, 7.635], [1.855, 1.237, 0.294], [2.704, 11.917, 11.017], [11.961, 7.857, 0.229], [11.558, 1.912, 3.277], [0.287, 7.277, 10.172], [9.083, 10.656, 3.756], [0.152, 12.16, 1.305], [11.603, 11.315, 4.182], [2.891, 10.172, 0.296], [10.141, 4.894, 3.975], [4.649, 4.467, 1.446], [6.362, 11.39, 1.428], [7.743, 6.477, 0.598], [0.359, 2.499, 8.073], [2.004, 4.68, 5.803]]}}, "run_times": ["melt and quenches on learned NEPs in LAMMPS, and an anneal on PET-MAD-S 1.6, 6 runs (100 atoms): 4,361 to 4,563 s each on 4 vCPUs (AMD EPYC).", "r²SCAN+rVV10 relaxation in VASP, 6 runs (100 atoms): 287 to 1,006 s each on 16 vCPUs (AMD EPYC, Intel Xeon).", "r²SCAN response to a field in VASP, with no result, 3 runs: 66 to 140 s each on 16 vCPUs (AMD EPYC, Intel Xeon).", "r²SCAN+rVV10 elastic constants in VASP, 6 runs (100 atoms): 1,189 to 3,548 s each on 16 vCPUs (AMD EPYC).", "HSE06 levels in VASP, 4 runs (100 atoms): 128 to 310 s each on 16 vCPUs (AMD EPYC).", "r²SCAN optical spectrum in VASP, 4 runs (100 atoms): 614 to 942 s each on 16 vCPUs (AMD EPYC).", "r²SCAN response to a field in VASP (100 atoms): 2,953 s on 16 vCPUs (AMD EPYC).", "r²SCAN+rVV10 force constants in VASP (100 atoms): 1,356 s on 16 vCPUs (Intel Xeon)."]}